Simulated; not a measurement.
{"formula": "Ba12AgAu5", "space_group": "C2/m", "property": "orbital make-up of the electronic states", "method": {"name": "r²SCAN+rVV10, with Löwdin's projections of the states", "program": "our DFT code", "known_error": "In our tests on 61 crystals, our DFT code and VASP agreed within 0.05 eV on a centre and 1 point on a share nine times in ten, but another choice of orbitals often changes a share by 10 to 60% of itself, and typically moves a centre by 0.1 eV, or by 0.3 for an early metal's d and 0.7 for a metal's p."}, "notes": ["Our DFT code projects the states on free atoms' orbitals, made orthogonal by Löwdin's method, and our own script averages over energy, so counts and shares are approximate.", "The values leave out spin–orbit coupling."], "caution": "Some of these results are doubtful; see the notes after them.", "structure": {"cell": {"a": 8.191, "b": 14.141, "c": 15.302, "beta": 100.33}, "sites": [["Ba", "4i", 0.1268, 0, 0.3805], ["Ba", "4i", 0.299, 0, 0.8801], ["Ba", "8j", 0.1273, 0.3333, 0.382], ["Ba", "8j", 0.2109, 0.1699, 0.1202], ["Ag", "2a", 0, 0, 0], ["Au", "2d", 0, 0.5, 0.5], ["Au", "4g", 0, 0.3332, 0], ["Au", "4h", 0, 0.1661, 0.5]], "relaxed_in": "r²SCAN+rVV10", "starting_structure": "a calculated one from the Alexandria database"}, "values": {"filled_shells": null, "shares_at_the_fermi_level_percent": null}, "ground_state": {"method": "r²SCAN+rVV10", "program": "our DFT code", "energy_above_hull_meV_per_atom": 28, "magnetic_order": "ferromagnetic", "kind_of_order_is_decided_in_this_method": false}, "notes_on_the_results": {"notes": ["A run for this analysis departs from the ground state's: a moment differs by 1.16 μB. So one of the two isn't converged, or they are in different states. For that reason its figures, which follow, don't count as the crystal's values. Filled states per atom, of the shells that this analysis covers, with their centre, and in brackets their mean energies around the 10% and the 90% mark: Ba 5p, 6.0 electrons at −14.61 eV (−14.77 to −14.49); Ag 4d, 9.9 electrons at −5.30 eV (−5.32 to −5.24); Au 5d, 9.8 electrons at −4.98 eV (−5.07 to −4.88). Energies are from the Fermi level, and states are counted down to −12 eV, or −17 for Ba 5p. A shell may have gaps between its marks, and a little weight in a distant band can pull either one far out.", "A run for this analysis departs from the ground state's: a moment differs by 1.16 μB. So one of the two isn't converged, or they are in different states. For that reason its figures, which follow, don't count as the crystal's values. States at the Fermi level, per eV and per atom of each element: Ba 5d 0.888, Ag 4d 0.013 and Au 5d 0.025. So the states there are 68% Ba 5d, 1% Au 5d and 31% in other orbitals. The d shell of Ba is wide enough to take in part of its neighbours' states, so its share can be too high. All the states, of both spins, per eV and atom: 0.871 at the Fermi level. Below it they average 0.757 over 0.3 eV and 0.628 over 1.5 eV, and above it 1.084 and 1.641. Within 1.5 eV of the Fermi level, and averaged over about 0.1 eV, that density is highest (2.56) at +0.85 eV, and stays above half of that from +0.38 to +1.38 eV. It is lowest (0.22) at the lower end of that range.", "The remaining notes are on the crystal's structure and ground state.", "The magnetic order is undecided, since the lowest states are too close to rank with confidence. DFT often gives a metal weak moments that the real one lacks, so this one's may not be real."]}, "run_times": {"this_property": ["Our DFT code, r²SCAN+rVV10 single point with density of states, 4 runs (18 atoms, 500-point k-mesh for the density of states, spin-polarised): from 11 min (75 k-points) to 39 min (256 k-points) on 16 vCPUs (Intel Xeon), summing to 99 min.", "Of these, the runs added for the analysis of the shells (methods run: r²SCAN+rVV10) used 13 vCPU-hours.", "Of these, the runs added for the analysis of the Fermi level (methods run: r²SCAN+rVV10) used 13 vCPU-hours.", "A calculation may also rest on runs that weren't added for it."]}}